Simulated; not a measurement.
{"formula": "KMn2Ti2O7", "space_group": "Imm2", "property": "band gap", "method": {"name": "HSE06, without phonons or spin–orbit coupling", "program": "dft", "known_error": "In our tests HSE06 left no gap in two magnets that are measured to have one of about 1 eV or more."}, "notes": ["The calculation keeps the crystal's symmetry, so it could miss a gap that needs orbitals or charges to order, or atoms to pair.", "The remaining notes are on the crystal's structure and ground state.", "r²SCAN+U can choose the wrong magnetic order, or give one to a crystal that really has none."], "caution": "The crystal's structure or ground state is in some doubt; see the notes after the results.", "values": {"band_gap_eV": 0.0, "sizes_of_the_largest_moments_within_atomic_spheres_μB": {"Mn": 3.75}}, "structure": {"cell": {"a": 3.891, "b": 16.129, "c": 4.825}, "sites": [["K", "2a", 0, 0, 0], ["Mn", "4d", 0, 0.2536, 0.4347], ["Ti", "4d", 0, 0.3876, 0.9999], ["O", "2b", 0, 0.5, 0.9175], ["O", "4d", 0, 0.1286, 0.4254], ["O", "4d", 0, 0.2652, 0.8943], ["O", "4d", 0, 0.3772, 0.3627]], "relaxed_in": "r²SCAN+U (U = 1.7 eV on Mn and 1.4 eV on Ti)", "starting_structure": "a calculated one from the Alexandria database"}, "ground_state": {"method": "r²SCAN+U", "program": "dft", "energy_above_hull_meV_per_atom": 67, "band_gap_eV": 0.0, "magnetic_order": "antiferromagnetic", "kind_of_order_is_decided_in_this_method": false}, "notes_on_the_results": {"notes": ["The remaining notes are on the crystal's structure and ground state.", "In its magnetic order, a distortion shifts atoms by up to 0.02 Å, which is averaged out in the structure that is given.", "The ground state's Fermi level lies about 1.0 eV above a gap of about 0.7 eV, with 2 electrons between them for every 24 atoms, and about 0.6 eV below a gap of about 0.6 eV, with 2 holes between them for every 24 atoms.", "The crystal comes out as a metal with its U, which suits insulators: a U favours moments, and an order of charges or orbitals that would open a gap can be missed."]}, "run_times": {"this_property": ["HSE06 single point with band energies (24 atoms, 60 k-points, bands at 4 k-points, spin-polarised): 3.0 min on 16 vCPUs (Intel Xeon).", "HSE06 single point with band energies (24 atoms, 60 k-points, bands at 4 k-points, spin-polarised): 99 s on 32 vCPUs (Intel Xeon).", "PBEsol+U single point, 2 runs (24 atoms, 10 k-points, spin-polarised): 8 to 12 s each on 4 vCPUs (Intel Xeon).", "PBEsol+U search for the lowest filling of the orbitals (24 atoms, 10 k-points, spin-polarised, light settings): 25 s on 4 vCPUs (Intel Xeon).", "Together these used 1.7 vCPU-hours."]}}